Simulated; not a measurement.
{"formula": "Ti3Ir", "space_group": "Pm-3n", "property": "sound speeds, the Debye temperature, and rough estimates of the thermal conductivity", "method": {"name": "Christoffel's equation for sound, starting from the crystal as relaxed in r²SCAN", "program": "VASP 6.6.1", "in_general": "The elastic constants, from strained cells in the ground state's own method, give the speeds and the Debye temperature. Cahill's model gives the conductivity of a glass, and Slack's formula a rough one for the crystal, with no scattering calculated and the anharmonicity guessed from Poisson's ratio. In our test on 51 measured crystals, with r²SCAN's elastic constants, Slack's was typically off by a factor of 2.6, either way. The ground state's own program gives the stresses. Our own scripts fit the elastic constants to them, and apply the published formulas."}, "structure": {"cell": {"a": 5.003}, "sites": [["Ti", "6c", 0.25, 0, 0.5], ["Ir", "2a", 0, 0, 0]], "relaxed_in": "r²SCAN", "starting_structure": "a measured one from the Crystallography Open Database"}, "values": {"longitudinal_sound_speed_of_a_polycrystal_in_km/s": null, "shear_sound_speed_of_a_polycrystal_in_km/s": null, "Debye_mean_of_the_sound_speeds_in_km/s": null, "highest_sound_speed_in_any_direction_in_km/s": null, "lowest_sound_speed_in_any_direction_in_km/s": null, "acoustic_impedance_of_a_polycrystal_in_MRayl": null, "Debye_temperature_from_the_elastic_constants_in_K": null, "least_lattice_thermal_conductivity_at_300_K_by_Cahill's_model_in_W/(m_K)": null, "lattice_thermal_conductivity_at_300_K_by_Slack's_formula_in_W/(m_K)": null}, "notes_on_the_results": {"notes": ["Sound, from the elastic constants by VASP's r²SCAN: not settled. A strained cell lies 1.0 meV per atom lower than it would if its stress were linear in the strain, so the stresses give no reliable elastic constants. That can happen where a strain lets an open shell's orbitals or spins settle into another state, or where the crystal is near an instability."], "on_the_method": {"caveats": ["Its ground state is ferrimagnetic by opposed spins, unequal in size or number, on sites that are all alike in the starting structure."]}}, "run_times": {"this_calculation": ["The learned potential PET-OMat, finite-difference Hessian to precondition DFT's relaxation, 5 runs (8 atoms): 10 to 11 s each on 4 vCPUs (AMD EPYC), summing to 51 s.", "VASP, r²SCAN relaxation in a fixed cell for the elastic constants, 5 runs (8 atoms, 14×14×14 k-mesh, spin-polarised): from 16 min (2 steps) to 2.6 h (4 steps) on 32 vCPUs, summing to 7.0 h.", "VASP, r²SCAN single point for the elastic constants (8 atoms, 14×14×14 k-mesh, spin-polarised): 25 min on 16 vCPUs (AMD EPYC).", "Together these used 232 vCPU-hours."]}}